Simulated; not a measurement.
{"formula": "AmI3", "space_group": "R-3", "property": "relaxed structure and formation energy", "method": {"name": "r²SCAN+rVV10", "program": "dft", "known_error": "On compounds of Pa to Cm in our tests, with or without rVV10, it missed over 50 measured formation enthalpies by 0.07 to 0.08 eV per atom and 147 volumes by 2.2% on average."}, "notes": ["DFT took every step of the relaxation. No distortion of lower symmetry was looked for, except any that an order of spins or orbitals brings, so the crystal may be unstable against one.", "The values with spin–orbit coupling rest on a further run, with no atom moved and the spins started along c. All the others leave it out. With Pa to Cm we haven't tested the coupling's effect on the formation energy against measurement, and it can differ much between functionals and between programs.", "The hull is built from a list of measured and predicted phases of these elements, in the same method. Most of those were relaxed by a learned potential and then loosely by DFT, which in a few left the potential's cell as it was.", "In our tests the cohesive energies of Th to Cm missed by up to 1 eV per atom.", "The density takes Am's mass number as 243.", "The states at the Fermi level are averaged over about 0.1 eV.", "Nearly all the compounds of Am from which the hull is built are copies of like elements' compounds, so a missing competing phase is likelier than usual.", "A partly filled 5f shell has several states in r²SCAN, and a calculation can end in one that is up to 0.1 eV per atom above the lowest, with another gap and another ranking of the magnetic orders. In our tests against measurement, r²SCAN bound trivalent americium too weakly, by about 0.8 eV for each Am atom, and tetravalent by 0.4. So it can make americium divalent where it really isn't.", "The moments on americium are the spins alone, without the orbital moment. In trivalent americium, the usual kind, the orbital moment cancels the spin, so americium may really have no moment.", "Americium has no stable isotope, so this crystal is radioactive.", "r²SCAN+rVV10 can give a metal moments that are too large, or that the real one lacks, and can choose the wrong order."], "caution": "Some of these results are doubtful; see the notes after them.", "values": {"formation_energy_eV_per_atom": -1.332, "energy_above_hull_meV_per_atom": 25, "cohesive_energy_eV_per_atom": 3.08, "band_gap_eV": 0.0, "states_at_fermi_level_per_eV_per_atom": 0.61, "unenhanced_sommerfeld_coefficient_mJ_per_K2_per_mol_of_atoms": 1.44, "density_g_per_cm3": 5.91, "volume_Å3_per_atom": 43.8, "magnetic_order": "ferromagnetic", "kind_of_order_is_decided_in_this_method": true, "net_moment_μB_per_formula_unit": 6.0, "formation_energy_with_spin_orbit_eV_per_atom": -1.343, "band_gap_with_spin_orbit_eV": 0.0, "states_at_fermi_level_with_spin_orbit_per_eV_per_atom": 1.22, "dimensions_of_bonding": 2, "is_polar": false, "nearest_neighbours_Å": {"Am–I": 3.09}, "neighbours": {"Am": "6 I at 3.09 Å [AmI₆ octahedron, angles 88 to 94°]", "I": "2 Am at 3.09 Å (90° apart)"}, "lowest_mixture_of_other_formulas": [{"formula": "Am2I5", "space_group": "P2_1/m", "share_of_atoms": 0.875, "formation_energy_eV_per_atom": -1.519, "structure_is_by_analogy": true}, {"formula": "I2", "share_of_atoms": 0.125}], "energy_above_that_mixture_meV_per_atom": -3}, "measured": ["Measured: density 6.35 g/cm³ (BiI3 type)."], "structure": {"cell": {"a": 7.569, "c": 21.19}, "sites": [["Am", "6c", 0, 0, 0.166], ["I", "18f", 0.0017, 0.3467, 0.413]], "relaxed_in": "r²SCAN+rVV10", "before_relaxation": {"source": "a guess, made by putting other elements into another crystal's structure, with its cell estimated from like compounds, by learned potentials and a fit to DFT's volumes", "space_group": "R-3", "cell": {"a": 7.735, "c": 21.893}, "sites": [["Am", "6c", 0, 0, 0.1665], ["I", "18f", 0.0004, 0.3573, 0.4192]]}}, "notes_on_the_results": {"notes": ["Through its 6 I, Am shares edges with 3 Am.", "The strongest bonds, judged by their lengths, form layers, and the shortest contact between those is I–I at 4.19 Å.", "The formation energy is relative to double hcp Am (antiferromagnetic in r²SCAN+rVV10, unlike the real metal) and solid I₂.", "The crystal lies 25 meV per atom above another structure of this formula, one built by analogy with a form of PuI₃, in space group Cmcm. That structure has a formation energy of −1.357 eV per atom and 37.4 Å³ per atom, and is listed with 8 atoms in its primitive cell. On its own mesh of k-points, that structure's gap is zero in r²SCAN+rVV10 (a full calculation may find another magnetic order, and a gap that differs by about 1 eV).", "The relaxed crystal is itself among the listed phases, one built by analogy with a form of YI₃.", "r²SCAN puts the filled 5f levels of americium too high and the empty ones too low, which can close a gap, and then makes its magnetic order unreliable. Such salts are usually insulators, so the real crystal may well have a gap.", "Spin–orbit coupling's change in the states at the Fermi level is so large that it may come from a sharp peak in the density of states, and is then unreliable."]}, "run_times": {"relaxation_and_ground_state": ["r²SCAN+rVV10 single point, 2 runs (8 atoms, spin-polarised): 86 s (4×4×4 k-mesh, light settings) and 2.5 min (3×3×3 k-mesh) on 4 vCPUs (Intel Xeon).", "r²SCAN+rVV10 single point, 14 runs (spin-polarised, light settings): from 25 s (16 atoms, 49 k-points) to 2.1 min (16 atoms, 64 k-points) on 16 vCPUs, summing to 13 min.", "r²SCAN+rVV10 relaxation, 6 runs (spin-polarised): from 66 s (8 atoms, 5×5×5 k-mesh, 2 steps) to 18 min (16 atoms, 196 k-points, 5 steps) on 16 vCPUs, summing to 37 min.", "r²SCAN+rVV10 single point with band energies, 2 runs (8 atoms, 392 k-points, spin-polarised): 2.5 min (bands at 145 k-points) and 2.8 min (bands at 26 k-points) on 16 vCPUs (Intel Xeon).", "r²SCAN+rVV10 single point with density of states (8 atoms, 4×4×4 k-mesh, 8×8×8 k-mesh for the density of states, spin-polarised): 53 s on 16 vCPUs (Intel Xeon).", "r²SCAN+rVV10+SOC single point with density of states (8 atoms, 4×4×4 k-mesh, 8×8×8 k-mesh for the density of states): 5.5 min on 16 vCPUs (Intel Xeon).", "Together these used 17 vCPU-hours."]}}